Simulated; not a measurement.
{"formula": "Bi3O4At", "space_group": "P4/mmm", "property": "electric field gradients and quadrupole couplings", "method": {"name": "r²SCAN", "program": "dft", "known_error": "In our tests on 74 crystals, 83 quadrupole couplings of various elements lay typically 10% from the measured ones, and within 25% four times in five, though small ones can be far off."}, "notes": ["The gradients are for atoms at rest. Vzz is the tensor's principal value of largest size. A coupling is the size of eQVzz/h, for the isotope's tabulated quadrupole moment Q (Stone, IAEA, INDC(NDS)-0833, 2021, and for Bi arXiv:2503.19488). A site's number counts its element's sites in the structure's order. The gradients are calculated with harder PAW data than usual, which can change the gradients at elements other than Bi by about a tenth.", "Spin–orbit coupling is left out, which can move the gradients at and beside Bi and At. In our tests it moved some heavy elements' by next to nothing, and Bi's in Bi₂Se₃ by over half.", "The remaining notes are on the crystal's structure and ground state.", "Nearly all the compounds of At from which the hull is built are copies of like elements' compounds, so a missing competing phase is likelier than usual.", "Spin–orbit coupling, left out unless a result names it, is strong in At. In our r²SCAN tests it raised four astatides' formation energies by 0.2 eV per At atom, lowered KAtF₄'s by as much, and narrowed the astatides' gaps by up to 0.9 eV.", "The ground state's two gaps alone don't show whether spin–orbit coupling has inverted the bands.", "With spin–orbit coupling a gap in r²SCAN is usually too narrow, unless the bands are inverted, so it needn't be nearer the real one than the gap without."], "values": {"sites": {"Bi1": {"Vzz_1e21_V_per_m2": -2.62, "asymmetry": 0.0, "Vzz_axis": "along c", "isotope": "209Bi", "quadrupole_coupling_size_MHz": 26.7, "highest_NQR_line_MHz": 4.46}, "Bi2": {"Vzz_1e21_V_per_m2": -19.8, "asymmetry": 0.0, "Vzz_axis": "along c", "isotope": "209Bi", "quadrupole_coupling_size_MHz": 202, "highest_NQR_line_MHz": 33.6}, "O": {"Vzz_1e21_V_per_m2": 5.6, "asymmetry": 0.74, "isotope": "17O", "quadrupole_coupling_size_MHz": 3.47, "highest_NQR_line_MHz": 0.959}, "At": {"Vzz_1e21_V_per_m2": 26.2, "asymmetry": 0.0}}}, "structure": {"cell": {"a": 3.994, "c": 9.909}, "sites": [["Bi", "1a", 0, 0, 0], ["Bi", "2h", 0.5, 0.5, 0.2546], ["O", "4i", 0, 0.5, 0.1484], ["At", "1b", 0, 0, 0.5]], "relaxed_in": "r²SCAN", "starting_structure": "a guess, made by putting other elements into another crystal's structure, with its cell estimated from like compounds, by learned potentials and a fit to DFT's volumes"}, "ground_state": {"method": "r²SCAN", "program": "dft", "energy_above_hull_meV_per_atom": 26, "magnetic_order": "none"}, "notes_on_the_results": {"notes": ["By Löwdin's projections, Bi1's p orbital along the axis of Vzz holds 0.52 electrons, and the two across it 0.52 each on average; Bi2's p orbital along the axis of Vzz holds 0.69 electrons, and the two across it 0.56 each on average. These counts move charge from anions to cations, so they compare only between sites with like neighbours, and to about 0.03 electron. In our tests an imbalance of under 0.2 electron followed the gradient poorly.", "The remaining notes are on the crystal's structure and ground state.", "Another structure of this formula, one built by analogy with a form of Bi₃O₄I, in space group Pnna, lies 7 meV per atom below the crystal.", "At its size, the gap in r²SCAN is typically 20 to 40% too narrow, by our tests, and can be under half the real one."]}, "run_times": {"this_property": ["r²SCAN single point with electric field gradients (8 atoms, 256 k-points, 800 eV cutoff): 25 s on 4 vCPUs (Intel Xeon).", "r²SCAN single point (8 atoms, 256 k-points): 13 s on 4 vCPUs (Intel Xeon).", "Together these used 2.5 vCPU-minutes."]}}